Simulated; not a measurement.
{"formula": "PtCu6Ag", "space_group": "P4/mmm", "property": "Bader charges", "method": {"name": "r²SCAN, with Bader's analysis of the density", "program": "our DFT code", "known_error": "In our tests on over 100 crystals, our DFT code's and VASP's mean charges of an element differed by 0.01 e in the median, and by about 0.3 e at most, in perchlorates, where our DFT code's match a calculation with all the electrons."}, "notes": ["Sites are numbered by element in the order of the structure's list, and are given only where an element's atoms differ by 0.05 e or more.", "A Bader charge is not an oxidation state: in a salt it's usually smaller, and in an alloy it also counts how the atoms share the space.", "Our own script averages the atoms' charges, and gives any maximum of the density on a bond between two like atoms of a non-metal or metalloid to those atoms.", "Electrons between the atoms, as in an electride, count as an atom's unless the density has a maximum there.", "The values leave out spin–orbit coupling."], "values": {"mean_charges_e": {"Pt": -0.71, "Cu": 0.15, "Ag": -0.17}, "charges_of_unlike_sites_e": {"Cu1": 0.22, "Cu2": 0.07, "Cu3": 0.15}, "mean_basin_volumes_Å3": {"Pt": 17.8, "Cu": 11.4, "Ag": 15.5}}, "structure": {"cell": {"a": 3.716, "c": 7.361}, "sites": [["Pt", "1a", 0, 0, 0], ["Cu", "1c", 0.5, 0.5, 0], ["Cu", "1d", 0.5, 0.5, 0.5], ["Cu", "4i", 0, 0.5, 0.2459], ["Ag", "1b", 0, 0, 0.5]], "relaxed_in": "r²SCAN", "starting_structure": "a calculated one from the Alexandria database"}, "ground_state": {"method": "r²SCAN", "program": "our DFT code", "energy_above_hull_meV_per_atom": 45, "magnetic_order": "none"}, "run_times": {"this_property": ["Our DFT code, r²SCAN single point with Bader charges (8 atoms, 968 k-points): 29 s on 4 vCPUs (AMD EPYC)."]}}